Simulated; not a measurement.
{"formula": "Sc4AsPSe2", "space_group": "P2/m", "property": "orbital make-up of the electronic states", "method": {"name": "r²SCAN, with Löwdin's projections of the states", "program": "our DFT code", "known_error": "In our tests on 61 crystals, our DFT code and VASP agreed within 0.05 eV on a centre and 1 point on a share nine times in ten, but another choice of orbitals often changes a share by 10 to 60% of itself, and typically moves a centre by 0.1 eV, or by 0.3 for an early metal's d and 0.7 for a metal's p."}, "notes": ["Our DFT code projects the states on free atoms' orbitals, made orthogonal by Löwdin's method, and our own script averages over energy, so counts and shares are approximate.", "A shell's centre is the mean energy of the middle 80% of its filled states, over all its element's atoms, and its marks are the means around their 10% and 90% points. Its count includes its share of the bonds, so a formally empty shell has one too.", "Energies are from the Fermi level, and states are counted down to −17 eV. A shell may have gaps between its marks, so its centre is a mean and needn't be a level. Weight in a distant band can pull a mark far out, and the centre too.", "Densities of states are of both spins, and are converged to about 5%, except beside narrow peaks and in dips. Those at the Fermi level are averaged over about 0.1 eV, so beside a steep edge they take in its tail.", "The rest of the states lies in shells that aren't named, such as most elements' outer s, or in no orbital, as between the atoms. Most metals' empty p shells aren't projected on, so their neighbours' counts and shares take in part of that weight.", "The d shell of Sc is wide enough to take in part of the neighbours' states, so its weight in the filled states and at the Fermi level can be too high.", "These states are calculated without spin–orbit coupling, which would split Se 4p."], "structure": {"cell": {"a": 6.629, "b": 3.824, "c": 6.706, "beta": 109.19}, "sites": [["Sc", "2m", 0.2633, 0, 0.7718], ["Sc", "2n", 0.2502, 0.5, 0.2318], ["As", "1a", 0, 0, 0], ["P", "1e", 0.5, 0.5, 0], ["Se", "1f", 0, 0.5, 0.5], ["Se", "1g", 0.5, 0, 0.5]], "relaxed_in": "r²SCAN", "starting_structure": "a calculated one from the Alexandria database"}, "values": {"filled_shells": {"Sc 3d": {"electrons_per_atom": 1.9, "centre_eV": -3.28, "lower_mark_eV": null, "upper_mark_eV": -0.3}, "As 4s": {"electrons_per_atom": 1.6, "centre_eV": -11.67, "lower_mark_eV": -12.0, "upper_mark_eV": -10.6}, "As 4p": {"electrons_per_atom": 4.1, "centre_eV": -3.47, "lower_mark_eV": -5.4, "upper_mark_eV": -2.4}, "P 3p": {"electrons_per_atom": 4.1, "centre_eV": -3.62, "lower_mark_eV": -5.4, "upper_mark_eV": -2.6}, "Se 4p": {"electrons_per_atom": 4.8, "centre_eV": -4.72, "lower_mark_eV": -6.0, "upper_mark_eV": -3.2}}, "states_at_the_fermi_level_per_eV_per_atom": 0.42, "mean_states_per_eV_per_atom_in_ranges_from_the_fermi_level": {"−1.5 to 0 eV": 0.17, "−0.3 to 0 eV": 0.37, "0 to 0.3 eV": 0.43, "0 to 1.5 eV": 0.79}, "shares_at_the_fermi_level_percent": {"Sc 3d": 86, "Se 4p": 4, "As 4p": 2, "P 3p": 2, "the rest": 6}, "states_at_the_fermi_level_per_eV_per_atom_of_its_element": {"Sc 3d": 0.72, "As 4s": 0.003, "As 4p": 0.066, "P 3p": 0.053, "Se 4p": 0.073}}, "ground_state": {"method": "r²SCAN", "program": "our DFT code", "energy_above_hull_meV_per_atom": 11, "magnetic_order": "none"}, "notes_on_the_results": {"notes": ["Part of Sc 3d lies far down, among the s bands, which pull its lower mark down to −8.3 eV, so that isn't given as a value.", "Within 1.5 eV of the Fermi level the density of states, per eV and atom and averaged over about 0.1 eV, is highest (1.64) at the upper end of that range. Within 1.5 eV of the Fermi level it is lowest (0.012) at −1.40 eV."]}, "run_times": {"this_property": ["Our DFT code, r²SCAN single point with density of states (8 atoms, 324 k-points, 2,057-point k-mesh for the density of states): 29 s on 16 vCPUs (AMD EPYC)."]}}